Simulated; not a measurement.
{"series": "B on C in 4H-SiC", "what_changes": "the dopant's concentration, and with it the shape of its ordered array", "about": "These values are gathered from the members' own records, and the series may have further members that aren't given here. A pair of members is compared in the methods that have both. The methods disagree on it if two put it in opposite orders, each by more than any stated margin, and it's otherwise too close to tell if one is within that margin. Signs are counted likewise. A percentage is null where the mean size is within the margin. Agreement between methods doesn't show that they're right.", "quantities": [{"quantity": "the lattice's mean linear strain over the dopants' density, in Å³", "methods_and_checks": ["r²SCAN in VASP 6.6.1 (our patched build): the stress of an ordered supercell, relaxed at the undoped lattice, over the host's stiffness. Against measured lattices, for 17 dopants in Si, Ge, diamond, GaAs, GaSb and two oxides, the median error in the strain over the dopants' density was 0.25 Å³, or 9%, with every sign right, which passed our check. In those oxides, Nb's in SrTiO₃ was 1% too large, and Sn's in In₂O₃ 37% too small. It has no layered host."], "members": [{"member": "0.781% of the C sites (3.8×10²⁰ cm⁻³)", "note": "It takes the site C 2a, beside 4 Si (quasi-cubic). Another site or form lies close, and the other methods might prefer it. In TASK and LAK it has a moment. In r²SCAN, TASK and LAK its carriers are neither clearly free nor clearly bound. In r²SCAN, TASK and LAK a band edge isn't well defined.", "r²SCAN": 1.62}, {"member": "1.56% of the C sites (7.6×10²⁰ cm⁻³)", "note": "It takes the site C 2a, beside 4 Si (quasi-cubic). Another site or form lies close, and the other methods might prefer it. In HSE06 it has a moment. In HSE06, r²SCAN, TASK and LAK its carriers are neither clearly free nor clearly bound. In HSE06, r²SCAN, TASK and LAK a band edge isn't well defined.", "r²SCAN": 1.62}, {"member": "2.08% of the C sites (1.0×10²¹ cm⁻³)", "note": "It takes the site C 2a, beside 4 Si (quasi-cubic). Another site or form lies close, and the other methods might prefer it. In HSE06 it has a moment. In HSE06 its carriers are neither clearly free nor clearly bound. In HSE06 a band edge isn't well defined. In r²SCAN, TASK and LAK it mixes so much with the band that its mass is rough.", "r²SCAN": 1.63}, {"member": "2.78% of the C sites (1.3×10²¹ cm⁻³)", "note": "It takes the site C 2a, beside 4 Si (quasi-cubic). Another site or form lies close, and the other methods might prefer it. In HSE06, TASK and LAK it has a moment. In HSE06, r²SCAN, TASK and LAK its carriers are neither clearly free nor clearly bound. In HSE06, r²SCAN, TASK and LAK a band edge isn't well defined.", "r²SCAN": 1.6}, {"member": "6.25% of the C sites (3.0×10²¹ cm⁻³)", "note": "It takes the site C 2a, beside 4 Si (quasi-cubic). Another site or form lies close, and the other methods might prefer it. In HSE06 it has a moment. In HSE06, r²SCAN, TASK and LAK its carriers are neither clearly free nor clearly bound. In HSE06, r²SCAN, TASK and LAK a band edge isn't well defined.", "r²SCAN": 1.56}]}]}